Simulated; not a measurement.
{"fragment": "ZnCl", "formula": "ZnCl", "covered_by": "Zn*, 16 in the cell, or 15.7 a nm²", "face": "Ru(0001)", "about": "Part of a network of reactions for the thermal atomic layer deposition of Ru on itself. The slab was cut from the crystal at rev-vdW-DF2's lattice (a = 2.711, c = 4.276 Å), and is 6.4 Å thick, with its lowest 50% of atoms held. In rev-vdW-DF2's tests of this slab with Cl, CO and an adatom, a finer k-mesh than the energies' moved an energy of adsorption by up to 0.01 eV (0.5%), a wider cell (where the site was the same) by 0.01 eV (0.6%), and more held layers by 0.07 eV (3.3%), where the percentages are of those energies' mean size.", "method": "Plane-wave PAW DFT in our DFT code. rev-vdW-DF2 made the structures and vibrations, from starts that learned potentials proposed, and r²SCAN+rVV10, optB88-vdW and RPBE are single points on those structures. optB88-vdW is close kin to rev-vdW-DF2, so their agreement shows little. RPBE has no dispersion, so it binds large fragments too weakly, to the slab and to each other. A star marks what is adsorbed. Energies are electronic, with no zero-point energy unless they say so. PET-MAD ran with D3 dispersion. The slab is Ru64, with its lowest 32 atoms held, in a cell of 1.02 nm² by 25 Å, with a dipole correction. Its k-mesh is 2×2 shifted for structures and 3×3 shifted for energies, which are extrapolated from a Gaussian smearing of 0.2 eV. Each energy had a search for lower electronic states. rev-vdW-DF2's also tested for a magnet, and the other methods have spin only where it found one. In a bond or a structure the slab's atoms are marked (s) and the layer's (l), and z is from the slab's highest atom under the layer alone. Atoms count as bonded within 1.22 times the sum of their covalent radii plus 0.1 Å, and hollows of different stacking aren't told apart. Wavenumbers are with the slab held still, so by the reduced mass the stretch of a bond to one of its atoms is too low, by up to about half where that atom is much the lighter. The layer is held still too, so the stretch of a heavy atom's bond to one of its light atoms can be several times too low. The layer serves as the surface. Its atoms stay near their places in the lowest arrangement found in which all touch the slab, and none of the slab's moves by over about 1.8 Å. Each energy is taken against that layer alone. Whatever the equation names is added to the whole layer. Whether such a layer would form, or last at a process's temperature, isn't tested here.", "the_layer_alone_in_rev-vdW-DF2": {"copies_by_their_bonds": {"Zn to 3 Ru": 16}, "contacts_of_bonding_length_between_copies": {"Zn–Zn": 48}}, "known_errors": ["Against 9 binding energies of H, O and small molecules on Ru, Rh and Ir, derived from measurements, the mean absolute error was 0.33 eV (29% of the mean size) in rev-vdW-DF2, 0.49 (43%) in r²SCAN+rVV10, 0.33 (29%) in optB88-vdW and 0.29 (25%) in RPBE. In rev-vdW-DF2, all of them were too strong. RPBE's error is mostly that of NH₃ and two alkanes, which it binds too weakly or not at all. In rev-vdW-DF2, 7 differences between them of over 0.2 eV (0.61 on average) were 25% off, and 100% had the right sign. So rev-vdW-DF2 missed our pass mark (0.2 eV and 25%, with differences under 50% off and 85% right in sign). Trends between faces are barely tested. No measured case had a halogen, a precursor or a large ligand, or was on Mo or a compound.", "In all 26 whole reactions that were checked against tabulated enthalpies (of metal halides, carbonyls and RuO₄), all four methods put the way from the gaseous precursor to the film too far uphill, by a mean 1.6 to 1.9 eV a molecule (47% to 57% of the mean size). Their spread doesn't show this error, and how it's shared among the steps is unknown.", "That check is of clean faces. Among spectators only two values were checked, water's binding among O on Ru and CO's barrier to burning among O on Rh (with 0.44 of a layer, against the measured 0.5), and the mean absolute error was 0.18 eV (20% of the mean size) in rev-vdW-DF2, 0.33 (37%) in r²SCAN+rVV10, 0.18 (21%) in optB88-vdW and 0.27 (30%) in RPBE. These are too few for a pass.", "A lower arrangement may exist. A fragment that is no step's reactant has seldom had such a start.", "Of 161 random states and tops on covered faces, a search twice as long from another seed found one lower by over 0.1 eV for 29 (18%), by 1.12 eV at most, and only a higher one for 25. It found one for 1 of the 2 that had none.", "In 14 random cases with no spin in the narrower cells, VASP's r²SCAN+rVV10 gave the saddles' heights over their two ends within 0.008 eV of this program's on average (1.0% of their mean size), and 0.04 eV at worst."], "search": "The learned potential PET-MAD relaxed 40 starts, and then 16 changes to the lowest. Another learned potential relaxed the lowest again, with more starts. DFT relaxed 5 of the proposed structures.", "reaction": "Zn(solid) + HCl(g) → ZnCl* + 0.5 H2(g)", "its_energy_eV": {"covered": {"rev-vdW-DF2": -0.85, "r²SCAN+rVV10": -0.94, "optB88-vdW": -0.92, "RPBE": -0.76, "range": "0.18 eV, 21% of their mean size (0.09 eV without RPBE)", "signs": "agree"}, "clean": {"rev-vdW-DF2": -1.65, "r²SCAN+rVV10": -1.72, "optB88-vdW": -1.71, "RPBE": -1.52}}, "rise_from_the_clean_face_eV": {"rev-vdW-DF2": 0.8, "r²SCAN+rVV10": 0.78, "optB88-vdW": 0.79, "RPBE": 0.76, "range": "0.04 eV, 5% of their mean size (0.02 eV without RPBE)", "signs": "agree"}, "in_rev-vdW-DF2": {"bonded": "Zn to 3 Zn", "bonded_on_the_clean_face": "Zn to 3 Ru", "bonds_to_the_slab_Å": {"Zn1–Zn(l)": [2.59, 2.59, 2.59]}, "own_bonds_Å": {"Zn1–Cl2": 2.12}, "bader_charge_e": -0.11, "bader_charges_e": {"Zn1": 0.44, "Cl2": -0.55}, "work_function_eV": {"the_layer_alone": 4.74, "with_it": 5.6}, "wavenumbers_cm-1": "31 32 52 53 111 396", "structure_Å": "Zn1 0.00 0.00 4.22; Cl2 0.02 -0.01 6.35; Zn(l) -1.38 -0.80 2.19; Zn(l) -0.01 1.59 2.19; Zn(l) 1.38 -0.80 2.19"}, "doubts": ["Some of these results are doubtful; see the notes after them."], "notes_on_the_results": {"doubts": ["In rev-vdW-DF2 2 of 5 starts of ZnCl* on the clean face didn't stay as they were. The lowest of those became Zn* + Cl*, 0.57 eV below the given state, which may be short-lived."]}, "run_times": ["a search for a fragment's layers with the learned potential PET-MAD (82 atoms): 614 s on 16 vCPUs (AMD EPYC).", "anneals by molecular dynamics, and relaxations with a learned potential, and not DFT (80 atoms): 106 s on one shared H100.", "relaxations with a learned potential, and not DFT, 2 runs (80 to 82 atoms): 1 to 5 s each on one shared H100.", "rev-vdW-DF2 relaxation of a slab in our DFT code, 7 runs (80 to 82 atoms): 33 to 314 s each on 16 vCPUs (AMD EPYC, Intel Xeon).", "rev-vdW-DF2 single point on a slab in our DFT code, with a search for lower electronic states, 4 runs (80 to 82 atoms): 26 to 571 s each on 16 vCPUs (AMD EPYC, Intel Xeon).", "a search for a fragment's poses with the learned potential PET-MAD (82 atoms): 83 s on 16 vCPUs (AMD EPYC).", "r²SCAN+rVV10 single point on a slab in our DFT code, with a search for lower electronic states, 2 runs (80 to 82 atoms): 198 to 326 s each on 16 vCPUs (Intel Xeon).", "optB88-vdW single point on a slab in our DFT code, with a search for lower electronic states, 2 runs (80 to 82 atoms): 58 to 68 s each on 16 vCPUs (AMD EPYC).", "RPBE single point on a slab in our DFT code, with a search for lower electronic states, 2 runs (80 to 82 atoms): 85 to 95 s each on 16 vCPUs (Intel Xeon).", "rev-vdW-DF2 force constants of an adsorbate by finite differences in our DFT code (82 atoms): 125 s on 16 vCPUs (AMD EPYC)."]}